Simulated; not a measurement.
{"formula": "SrLa2Te4", "space_group": "Cmcm", "property": "large polarons", "method": {"name": "r²SCAN+rVV10, by Fröhlich's model and Feynman's solution of it, from the band masses, the Born charges and the vibrations at Γ, with the response to a field in r²SCAN", "program": "dft", "known_error": "In our tests on six simple semiconductors and halides, the electrons' coupling lay within 20% of the value that follows from measurements in five (listed by Devreese, arXiv:cond-mat/0004497) and was half of it in CuCl (whose measured phonon we took from memory), and holes, edges of d or f bands and compounds of Pb, Bi or Po weren't tested."}, "notes": ["Spin–orbit coupling is left out. Where an edge is made of the levels of Te, other than s levels, it can change that carrier's mass severalfold, and the other values change with the mass.", "Masses are in electron masses, at the polar phonons' energy from each band edge, and α is the Fröhlich coupling. The model leaves out short-range forces, which can trap a carrier whatever its α.", "Here k is in the reciprocal vectors of the cell that is given.", "The remaining notes are on the crystal's structure and ground state.", "Without spin–orbit coupling, a narrow gap in r²SCAN+rVV10 of a compound of Sb, Te, Hg or Tl can be too wide as well as too narrow.", "With spin–orbit coupling a gap in r²SCAN+rVV10 is usually too narrow, so it needn't be nearer the real one than the gap without."], "caution": "Some of these results are doubtful; see the notes after them.", "structure": {"cell": {"a": 4.563, "b": 15.027, "c": 15.546}, "sites": [["Sr", "4c", 0, 0.1147, 0.25], ["La", "8f", 0, 0.3655, 0.0701], ["Te", "4a", 0, 0, 0], ["Te", "4c", 0, 0.4587, 0.25], ["Te", "8f", 0, 0.2745, 0.6204]], "relaxed_in": "r²SCAN+rVV10", "starting_structure": "a calculated one from the Alexandria database"}, "values": {"electron_frohlich_coupling": null, "electron_polaron_binding_meV": null, "electron_polaron_mass_m_e": null, "hole_frohlich_coupling": null, "hole_polaron_binding_meV": null, "hole_polaron_mass_m_e": null, "mean_longitudinal_polar_phonon_meV": null}, "ground_state": {"method": "r²SCAN+rVV10", "program": "dft", "energy_above_hull_meV_per_atom": 75, "magnetic_order": "none"}, "notes_on_the_results": {"notes": ["A vibration at Γ is too near zero to tell whether the crystal would distort. It lies at 18i cm⁻¹, and its kinetic energy is 62% Te, 19% Sr and 18% La.", "ε∞ is 7.20. What follows is for the undistorted crystal, and leaves out any vibration that stays imaginary with the long wave's own field. By the others, 1/ε∞ − 1/ε₀, as a mean over directions, is 0.0772. The longitudinal polar modes that screen most lie between 10 and 21 meV. Of all this, only ε∞ counts as a value.", "Electrons, at the zone-boundary point k = (0, 1, 0): the conductivity mass is 0.60, and α uses ⟨√m⟩² = 0.70. Summed over the polar modes, α is 1.81, and with a mean phonon of 18 meV the length √(ħ/2mω) is 17.3 Å. The polaron is bound by 33.7 meV, and its mass is 0.90. With the band's anisotropy, the coupling is taken to add to the polaron's mass as α = 2.12 would in a round band. By direction and band, the masses run from about 0.30 to 1.6 or more, so one mass stands for them only roughly. None of these numbers for the electrons counts as a value, since the crystal may distort.", "Holes, at Γ: the conductivity mass is 0.63, and α uses ⟨√m⟩² = 0.92. Summed over the polar modes, α is 2.01, and with a mean phonon of 19 meV the length √(ħ/2mω) is 14.9 Å. The polaron is bound by 38.8 meV, and its mass is 1.2. With the band's anisotropy, the coupling is taken to add to the polaron's mass as α = 2.96 would in a round band. By direction and band, the masses run from about 0.25 to 4.4 or more, so one mass stands for them only roughly. None of these numbers for the holes counts as a value, since the crystal may distort.", "With so narrow a calculated gap, ε∞ and a light band's mass can be far off, and the polarons' values with them.", "The remaining notes are on the crystal's structure and ground state.", "The crystal lies 75 meV per atom above another structure of this formula, one built by analogy in space group I-42d."]}, "run_times": {"this_property": ["r²SCAN+rVV10 finite-difference Γ-point phonons with their ground state, 2 runs (14 atoms): 3.7 min (48 k-points) and 36 min (192 k-points) on 16 vCPUs (Intel Xeon).", "r²SCAN DFPT permittivity and Born charges with their ground state (14 atoms, 48 k-points, further k-points of its own for the field's response): 5.7 min on 16 vCPUs (Intel Xeon).", "r²SCAN+rVV10 single point with band energies, 2 runs (14 atoms, 24 k-points, bands at 56 k-points): 11 to 27 s each on 16 vCPUs.", "Together these used 12 vCPU-hours."]}}